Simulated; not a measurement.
{"material": "amorphous SiO₂/largely crystalline HfO₂ with an oxide layer of 50% Al and 50% Ba", "family": "dipole layers between amorphous silica and largely crystalline hafnia", "design": {"dopant": "Ba", "codopant": "Al", "share": 50}, "added_cations_1e14_per_cm2": {"Al": 3.63, "Ba": 3.63}, "method": "Learned potentials made this structure. NEP89 quenched the two films, and PET-MAD relaxed them, and then, with every mass set to 25 u, melted the middle of the stack at 5000 K, held it at 3200 K for 4.5 ps, cooled it to 1400 K in 9 ps and then to 100 K, and relaxed it. r²SCAN at 500 eV (PAW, Γ point, dipole correction) then relaxed it for up to 12 steps, towards 0.12 eV/Å. Atoms tagged 0 stayed where the potentials put them, and those tagged 2 moved as one body. The undoped stacks' and crystalline oxides' values were calculated beforehand in the DFT code, with the same PAW files. A threshold shift is the vacuum step of a blank, which is the same stack with a layer of HfO₂, less this stack's.", "check_against_measurements": "This method missed its check: for six elements, differences between mean shifts were 0.32 V off, where 0.25 was allowed and predicting no change gives 0.44. That supports a large change's direction, and not its size. The other quantities are unchecked. Measured with Al alone, in other stacks: +40 mV for each 10¹⁴/cm² (Suarez-Segovia et al., IEEE Electron Device Letters), and +0.12 V for 0.56 nm of its oxide (Zheng et al., IEEE Transactions on Electron Devices, 2022). No measured shift was compared for Ba.", "limits": "There is no silicon channel, gate metal or fixed charge, and the layer was put at the interface by hand. The potentials have no explicit long-range electrostatics. PET-MAD's energies favour large dipoles more than r²SCAN's do, so it probably exaggerates differences between layers. The slab's free faces can set its gap. The melt's height is fixed by an assumed volume for each oxide, which the added thickness mostly repeats.", "note": "This is one small glass. Its step scatters from glass to glass by 0.6 to 1.2 V, depending on the layer, so only the mean of many is a prediction. A state's shares are as the DFT code divides it among the atoms, and another division would give other shares.", "zero_of_the_shifts": "The blank only adds HfO₂ to HfO₂, which should shift nothing, yet its vacuum step lies 0.26 ± 0.05 V from that of the stack with no layer, for an unknown cause. So the zero of these shifts is unsure by about that much, and those from the blank were mostly more negative than the measured ones.", "threshold_shift_of_all_cells_V": {"mean": -0.695, "standard_error": 0.081, "cells": 128, "mean_from_the_stack_with_no_layer": -0.43}, "r2SCAN": {"vacuum_step_hafnia_less_silica_eV": -1.086, "slab_gap_eV": 3.826, "highest_filled_state_shares": {"O": 0.92, "Si": 0.08, "Hf": 0.0, "Al": 0.0, "Ba": 0.0}, "lowest_empty_state_shares": {"O": 0.39, "Si": 0.0, "Hf": 0.61, "Al": 0.0, "Ba": 0.0}, "threshold_shift_V": -0.532, "largest_force_left_eV_per_angstrom": 0.109, "dopants": {"Al": {"effective_coordination_number": 3.9, "oxygen_bond_angstrom": 1.759, "share_of_its_oxygens_on_Si": 0.46, "share_of_its_oxygens_on_Hf": 0.54}, "Ba": {"effective_coordination_number": 6.02, "oxygen_bond_angstrom": 2.799, "share_of_its_oxygens_on_Si": 0.68, "share_of_its_oxygens_on_Hf": 0.4}}, "Si_O_Si_bridges": 42, "oxygens_on_one_Si": 12, "O_O_bonds": 0}, "structure_from_the_learned_potentials": {"cell_angstrom": [10.5, 10.5, 29.0], "elements": "O O O O O O Si Si O Si Si O Si Si O O O Si O O O O O Si O Si O O O O O O Si O O Si Si Si O Si O O O O Si O O O Si O O Si Si Si O Si O O O Si O Si O O O Si O O O Si O O O Hf O Hf O O Hf O O O O O Hf Hf O O O O O O Hf O Hf O O O O Hf O O O O O O Hf Hf Hf Hf O O Hf O O O Hf Hf O O O Hf O O O Hf Hf Hf O Hf O O O Hf Hf O O Hf O O O O O Hf Al Al Ba O O O O Al O Ba O O O Al Ba O Ba O", "tags": "010010110101110000001111100001100101110110010101000011100010001111111111211221122212122212112112111122211112121122222122212122222121121112112111111111111111111111", "positions_angstrom": [[6.141, 8.973, 7.34], [1.868, 5.912, 11.846], [9.391, 1.949, 9.1], [10.166, 5.298, 6.294], [1.1, 7.786, 9.888], [6.963, 2.756, 8.453], [8.368, 3.23, 9.233], [10.249, 2.305, 13.882], [1.742, 6.793, 5.522], [4.763, 8.808, 10.473], [8.683, 5.002, 6.9], [8.634, 10.459, 11.142], [7.174, 4.501, 11.762], [2.831, 9.716, 12.927], [5.403, 3.307, 6.495], [3.148, 7.397, 7.699], [1.824, 9.548, 8.024], [3.17, 6.574, 6.294], [3.683, 3.306, 8.473], [4.172, 9.455, 9.09], [6.351, 9.067, 10.784], [9.304, 3.528, 14.173], [10.127, 7.122, 11.909], [2.582, 3.802, 9.577], [4.53, 7.215, 10.276], [0.199, 6.823, 6.045], [8.494, 9.266, 6.616], [4.538, 7.1, 5.566], [6.724, 8.22, 5.045], [2.433, 2.476, 10.54], [1.436, 4.733, 9.218], [7.877, 6.436, 6.679], [0.592, 8.653, 8.61], [3.875, 4.761, 10.68], [10.077, 9.801, 9.094], [9.016, 0.373, 9.606], [1.159, 7.316, 11.421], [7.441, 9.59, 11.936], [7.638, 0.006, 8.855], [8.922, 6.901, 12.935], [1.679, 5.263, 18.377], [3.407, 5.007, 6.546], [8.854, 4.558, 8.474], [4.022, 5.942, 13.388], [5.357, 8.448, 5.984], [6.196, 3.587, 12.582], [4.016, 9.436, 6.326], [2.87, 3.599, 12.803], [8.147, 7.855, 5.834], [7.968, 3.675, 6.215], [6.979, 1.038, 6.507], [7.304, 10.127, 7.328], [2.12, 2.309, 12.129], [5.071, 5.747, 9.945], [3.938, 9.113, 14.051], [4.506, 4.257, 7.462], [0.11, 7.644, 7.447], [5.345, 5.358, 8.375], [8.005, 8.271, 12.801], [3.329, 9.028, 7.774], [9.567, 7.525, 5.066], [6.842, 2.643, 6.843], [8.102, 3.516, 10.799], [4.295, 0.816, 15.509], [3.953, 9.566, 11.619], [4.407, 9.694, 15.523], [6.444, 5.491, 10.683], [1.882, 8.439, 12.334], [7.997, 5.604, 12.643], [3.221, 5.132, 12.315], [2.805, 0.924, 12.591], [0.55, 2.407, 12.482], [10.306, 3.622, 23.953], [3.086, 9.364, 18.548], [1.183, 8.148, 18.701], [10.304, 10.312, 22.428], [5.055, 9.194, 22.14], [6.828, 5.287, 20.301], [5.234, 6.468, 19.686], [5.054, 6.472, 21.941], [5.055, 3.942, 22.131], [6.803, 3.623, 23.95], [3.157, 2.648, 20.182], [8.554, 9.197, 22.135], [5.002, 1.273, 19.789], [6.804, 5.061, 22.421], [10.307, 6.428, 23.893], [10.302, 1.179, 23.904], [8.752, 2.794, 17.995], [1.554, 9.192, 22.136], [10.341, 5.628, 20.224], [3.403, 5.302, 20.264], [1.554, 7.72, 23.525], [3.193, 0.069, 20.284], [3.3, 3.907, 18.617], [8.556, 3.947, 22.139], [8.819, 8.128, 18.685], [10.39, 9.652, 16.299], [5.924, 7.4, 18.023], [6.83, 9.091, 18.703], [5.062, 1.221, 21.944], [8.555, 6.474, 21.938], [3.302, 8.868, 23.955], [6.828, 0.105, 20.295], [3.528, 7.732, 19.645], [3.145, 3.579, 16.3], [7.006, 3.954, 17.729], [1.555, 2.473, 23.529], [8.394, 6.57, 19.892], [5.054, 7.721, 23.528], [10.242, 2.719, 20.055], [5.037, 10.108, 18.538], [10.307, 5.059, 22.422], [3.305, 6.425, 23.897], [1.559, 6.469, 21.939], [10.303, 8.869, 23.952], [3.304, 10.306, 22.427], [10.216, 9.57, 18.281], [6.804, 6.429, 23.896], [6.805, 8.87, 23.953], [8.556, 1.227, 21.944], [1.464, 1.506, 19.836], [1.556, 3.94, 22.135], [3.345, 8.967, 16.575], [3.306, 3.62, 23.952], [3.306, 5.058, 22.422], [8.554, 7.724, 23.523], [5.056, 2.475, 23.526], [3.307, 1.178, 23.896], [8.431, 1.513, 19.678], [1.551, 1.22, 21.946], [6.763, 7.873, 20.298], [0.894, 2.037, 15.147], [6.805, 10.312, 22.428], [10.255, 4.161, 18.581], [8.338, 0.094, 18.182], [6.629, 2.51, 19.409], [8.555, 2.474, 23.53], [6.071, 2.853, 16.353], [10.234, 0.106, 20.162], [6.809, 1.18, 23.904], [1.538, 0.184, 18.28], [4.194, 2.077, 18.094], [1.776, 6.594, 19.84], [1.423, 3.25, 16.327], [9.207, 4.907, 15.272], [5.902, 6.622, 15.086], [7.652, 4.961, 16.042], [1.652, 9.898, 14.171], [6.697, 0.124, 12.875], [0.122, 4.488, 16.349], [4.42, 2.309, 16.373], [1.367, 2.799, 18.066], [5.329, 1.624, 11.32], [5.106, 4.829, 18.277], [5.918, 9.212, 15.813], [9.496, 6.524, 14.434], [0.457, 0.195, 15.055], [7.304, 0.848, 15.244], [9.612, 0.831, 14.071], [1.61, 7.476, 15.066], [8.582, 5.288, 18.386]]}, "structure_after_r2SCAN": {"cell_angstrom": [10.5, 10.5, 29.0], "elements": "O O O O O O Si Si O Si Si O Si Si O O O Si O O O O O Si O Si O O O O O O Si O O Si Si Si O Si O O O O Si O O O Si O O Si Si Si O Si O O O Si O Si O O O Si O O O Si O O O Hf O Hf O O Hf O O O O O Hf Hf O O O O O O Hf O Hf O O O O Hf O O O O O O Hf Hf Hf Hf O O Hf O O O Hf Hf O O O Hf O O O Hf Hf Hf O Hf O O O Hf Hf O O Hf O O O O O Hf Al Al Ba O O O O Al O Ba O O O Al Ba O Ba O", "tags": "010010110101110000001111100001100101110110010101000011100010001111111111211221122212122212112112111122211112121122222122212122222121121112112111111111111111111111", "positions_angstrom": [[6.141, 8.973, 7.34], [1.753, 5.95, 11.842], [9.391, 1.949, 9.1], [10.166, 5.298, 6.294], [1.158, 7.836, 9.892], [6.963, 2.756, 8.453], [8.373, 3.231, 9.237], [10.013, 2.579, 13.667], [1.742, 6.793, 5.522], [4.699, 8.833, 10.491], [8.683, 5.002, 6.9], [8.604, 10.527, 11.126], [7.166, 4.446, 11.775], [2.659, 9.836, 12.905], [5.403, 3.307, 6.495], [3.148, 7.397, 7.699], [1.824, 9.548, 8.024], [3.17, 6.574, 6.294], [3.683, 3.306, 8.473], [4.172, 9.455, 9.09], [6.267, 9.198, 10.737], [9.014, 3.769, 13.953], [10.002, 7.252, 11.739], [2.519, 3.9, 9.475], [4.58, 7.233, 10.287], [0.199, 6.823, 6.045], [8.494, 9.266, 6.616], [4.538, 7.1, 5.566], [6.724, 8.22, 5.045], [2.288, 2.604, 10.45], [1.421, 4.828, 8.986], [7.877, 6.436, 6.679], [0.592, 8.653, 8.61], [3.733, 4.828, 10.576], [10.077, 9.801, 9.094], [9.018, 0.384, 9.592], [1.092, 7.386, 11.435], [7.341, 9.747, 11.872], [7.638, 0.006, 8.855], [8.789, 7.057, 12.755], [1.167, 5.972, 17.986], [3.407, 5.007, 6.546], [8.854, 4.558, 8.474], [4.14, 6.029, 13.11], [5.357, 8.448, 5.984], [6.294, 3.432, 12.613], [4.016, 9.436, 6.326], [2.852, 3.669, 12.723], [8.147, 7.855, 5.834], [7.968, 3.675, 6.215], [6.979, 1.038, 6.507], [7.304, 10.127, 7.328], [2.001, 2.446, 12.038], [5.017, 5.745, 9.93], [3.857, 9.515, 14.054], [4.506, 4.257, 7.462], [0.11, 7.644, 7.447], [5.345, 5.358, 8.375], [7.84, 8.394, 12.694], [3.329, 9.028, 7.774], [9.567, 7.525, 5.066], [6.842, 2.643, 6.843], [8.149, 3.532, 10.802], [3.877, 1.394, 15.254], [3.826, 9.56, 11.607], [4.1, 10.305, 15.484], [6.314, 5.297, 10.689], [1.776, 8.474, 12.41], [7.912, 5.71, 12.513], [3.155, 5.214, 12.226], [2.614, 1.002, 12.409], [0.442, 2.705, 12.356], [9.754, 4.329, 23.632], [2.518, 10.038, 18.345], [0.652, 8.796, 18.404], [9.752, 11.019, 22.107], [4.503, 9.901, 21.82], [6.278, 5.967, 19.979], [4.696, 7.142, 19.324], [4.502, 7.179, 21.62], [4.503, 4.649, 21.81], [6.251, 4.33, 23.63], [2.64, 3.324, 19.898], [8.002, 9.904, 21.814], [4.498, 1.949, 19.492], [6.253, 5.768, 22.101], [9.755, 7.135, 23.572], [9.75, 1.886, 23.584], [8.219, 3.446, 17.698], [1.002, 9.899, 21.815], [9.804, 6.288, 19.892], [2.84, 5.957, 19.944], [1.002, 8.427, 23.204], [2.621, 0.767, 19.998], [2.776, 4.556, 18.321], [8.004, 4.654, 21.818], [8.278, 8.784, 18.333], [9.991, 9.988, 16.045], [5.445, 7.936, 17.604], [6.261, 9.758, 18.162], [4.51, 1.928, 21.623], [8.003, 7.181, 21.618], [2.75, 9.575, 23.634], [6.327, 0.801, 19.955], [2.982, 8.372, 19.345], [2.621, 4.156, 15.993], [6.475, 4.604, 17.443], [1.003, 3.18, 23.209], [7.817, 7.258, 19.555], [4.502, 8.428, 23.207], [9.698, 3.383, 19.759], [4.474, 10.74, 18.349], [9.755, 5.766, 22.101], [2.753, 7.132, 23.576], [1.007, 7.176, 21.618], [9.751, 9.576, 23.631], [2.753, 11.013, 22.106], [9.658, 10.217, 17.997], [6.252, 7.136, 23.575], [6.253, 9.577, 23.633], [8.004, 1.934, 21.623], [0.934, 2.174, 19.545], [1.005, 4.647, 21.814], [2.963, 9.593, 16.441], [2.754, 4.326, 23.631], [2.754, 5.765, 22.101], [8.002, 8.431, 23.203], [4.504, 3.182, 23.205], [2.755, 1.884, 23.575], [7.891, 2.155, 19.367], [0.999, 1.927, 21.626], [6.177, 8.554, 19.846], [0.551, 2.34, 15.009], [6.253, 11.019, 22.108], [9.707, 4.798, 18.278], [7.851, 0.772, 17.811], [6.102, 3.197, 19.095], [8.003, 3.181, 23.21], [5.556, 3.485, 16.092], [9.69, 0.763, 19.867], [6.257, 1.887, 23.583], [0.972, 0.851, 17.967], [3.666, 2.704, 17.8], [1.23, 7.23, 19.525], [0.951, 3.683, 16.099], [8.799, 5.216, 14.975], [5.658, 7.317, 14.768], [7.236, 5.423, 15.669], [1.431, 10.112, 14.078], [6.545, 0.276, 12.767], [-0.352, 4.89, 16.1], [3.927, 2.923, 16.081], [0.888, 3.447, 17.852], [5.121, 1.674, 11.118], [4.565, 5.464, 17.964], [5.634, 10.035, 15.992], [9.326, 6.794, 14.268], [0.173, 0.472, 14.816], [6.95, 1.735, 14.81], [9.377, 1.105, 13.775], [1.017, 7.816, 15.505], [8.054, 5.961, 18.052]]}, "run_times": ["melt and quench of 2 cells with the learned potential PET-MAD, 64 runs (162 atoms): 2,515 to 5,271 s each on 4 vCPUs (AMD EPYC, Intel Xeon).", "r²SCAN relaxation, 128 runs (162 atoms): 84 to 915 s each on 16 vCPUs (AMD EPYC, Intel Xeon).", "HSE06 single point, 4 runs (162 atoms): 379 to 1,149 s each on 16 vCPUs (AMD EPYC, Intel Xeon)."]}